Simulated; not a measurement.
{"formula": "Pd3PtAu12", "space_group": "P4/mmm", "property": "Mössbauer parameters", "of": {"nucleus": "197Au"}, "method": {"name": "r²SCAN", "program": "dft", "known_error": "Those of linear gold(I) were 11 to 38% too small, and those of square-planar gold(III) up to 1.9 mm/s off, most of all where the measured one is near zero."}, "notes": ["Spin–orbit coupling is left out, which can move the gradients at and beside Pt and Au. In our tests it moved some heavy elements' by next to nothing, and Bi's in Bi₂Se₃ by over half."], "values": {"sites": {"Au1": {"isomer_shift_mm_per_s": null, "quadrupole_splitting_mm_per_s": 0.33, "Vzz_1e21_V_per_m2": 3.15, "asymmetry": 0, "Vzz_axis": "along c"}, "Au2": {"isomer_shift_mm_per_s": null, "quadrupole_splitting_mm_per_s": 0.68, "Vzz_1e21_V_per_m2": 6.44, "asymmetry": 0, "Vzz_axis": "along c"}, "Au3": {"isomer_shift_mm_per_s": null, "quadrupole_splitting_mm_per_s": 0.33, "Vzz_1e21_V_per_m2": 3.09, "asymmetry": 0, "Vzz_axis": "along c"}, "Au4": {"isomer_shift_mm_per_s": null, "quadrupole_splitting_mm_per_s": 0.32, "Vzz_1e21_V_per_m2": 3.04, "asymmetry": 0.05, "Vzz_axis": "at right angles to c"}, "Au5": {"isomer_shift_mm_per_s": null, "quadrupole_splitting_mm_per_s": 0.52, "Vzz_1e21_V_per_m2": 4.9, "asymmetry": 0.1, "Vzz_axis": "at right angles to c"}}}, "structure": {"cell": {"a": 4.064, "c": 16.312}, "sites": [["Pd", "1a", 0, 0, 0], ["Pd", "2g", 0, 0, 0.25], ["Pt", "1b", 0, 0, 0.5], ["Au", "1c", 0.5, 0.5, 0], ["Au", "1d", 0.5, 0.5, 0.5], ["Au", "2h", 0.5, 0.5, 0.2495], ["Au", "4i", 0, 0.5, 0.1249], ["Au", "4i", 0, 0.5, 0.3745]], "relaxed_in": "r²SCAN", "starting_structure": "a calculated one from the Alexandria database"}, "ground_state": {"method": "r²SCAN", "program": "dft", "energy_above_hull_meV_per_atom": 13, "magnetic_order": "none"}, "notes_on_the_results": {"notes": ["The parameters are for atoms at rest. Velocities are for the γ ray of 77.3 keV. The splitting has the sign of eQVzz, for the ground level's tabulated quadrupole moment Q of +547 mb (Stone, IAEA, INDC(NDS)-0833, 2021). A site's number counts its element's sites in the structure's order.", "At Au1 the isomer shift comes out as −0.35 mm/s.", "At Au2 the isomer shift comes out as −0.71 mm/s.", "At Au3 the isomer shift comes out as −0.36 mm/s.", "At Au4 the isomer shift comes out as −0.36 mm/s.", "At Au5 the isomer shift comes out as −0.59 mm/s.", "By Löwdin's projections in the DFT code, Au1's d orbitals hold 9.76 electrons, and dxy + dx²−y² − (dxz + dyz)/2 − dz² is +0.01, with z along the axis of Vzz; Au2's d orbitals hold 9.74 electrons, and dxy + dx²−y² − (dxz + dyz)/2 − dz² is −0.01, with z along the axis of Vzz; Au5's d orbitals hold 9.75 electrons, and dxy + dx²−y² − (dxz + dyz)/2 − dz² is 0.00, with z along the axis of Vzz. These counts move charge from anions to cations, so they compare only between sites with like neighbours, and to about 0.03 electron. A positive imbalance makes Vzz more positive, but uneven p orbitals, which aren't counted, often outweigh it.", "The isomer shift is against a source in Pt, from the density at the nucleus by a straight line that is fitted to the measured shifts of 12 sites. It misses those by nearly a fifth of their range, so the shift isn't given as a value."]}, "run_times": {"this_property": ["r²SCAN single point with electric field gradients (16 atoms, 676 k-points): 1.7 min on 4 vCPUs (Intel Xeon).", "r²SCAN single point with electric field gradients on a coarser k-mesh as a check (16 atoms, 324 k-points): 38 s on 4 vCPUs (Intel Xeon).", "r²SCAN single point (16 atoms, 768 k-points): 56 s on 16 vCPUs (Intel Xeon).", "Together these used 24 vCPU-minutes."]}}